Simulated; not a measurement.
{"formula": "Zn4InGa", "space_group": "F-43m", "property": "electric field gradients and quadrupole couplings", "method": {"name": "r²SCAN", "program": "dft", "known_error": "In our tests on 74 crystals, 83 quadrupole couplings of various elements lay typically 10% from the measured ones, and within 25% four times in five, though small ones can be far off."}, "notes": ["The gradients are for atoms at rest. Vzz is the tensor's principal value of largest size. A coupling is the size of eQVzz/h, for the isotope's tabulated quadrupole moment Q (Stone, IAEA, INDC(NDS)-0833, 2021).", "Spin–orbit coupling is left out, which can move the gradients at and beside In. In our tests it moved some heavy elements' by next to nothing, and Bi's in Bi₂Se₃ by over half."], "structure": {"cell": {"a": 7.423}, "sites": [["Zn", "16e", 0.6246, 0.6246, 0.6246], ["In", "4a", 0, 0, 0], ["Ga", "4c", 0.25, 0.25, 0.25]], "relaxed_in": "r²SCAN", "starting_structure": "a calculated one from the Alexandria database"}, "values": {"sites": {"Zn": {"Vzz_1e21_V_per_m2": -3.1, "asymmetry": 0.0, "Vzz_axis": "along ⟨111⟩", "isotope": "67Zn", "quadrupole_coupling_size_MHz": 9.16, "highest_NQR_line_MHz": 2.75}, "In": {"Vzz_1e21_V_per_m2": 0.0}, "Ga": {"Vzz_1e21_V_per_m2": 0.0}}}, "ground_state": {"method": "r²SCAN", "program": "dft", "energy_above_hull_meV_per_atom": 120, "magnetic_order": "none"}, "notes_on_the_results": {"notes": ["Among the atoms of Zn, Vzz lies along 4 different directions."]}, "run_times": {"this_property": ["r²SCAN single point with electric field gradients, 2 runs (6 atoms): 16 s (12×12×12 k-mesh) and 25 s (16×16×16 k-mesh) on 4 vCPUs (AMD EPYC)."]}}